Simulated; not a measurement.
{"formula": "Li8PdO6", "space_group": "R-3", "property": "band gap", "method": {"name": "HSE06, without phonons or spin–orbit coupling, but for the values that name the coupling", "program": "dft", "known_error": "We have no test on such crystals, and in our tests on nine compounds of Pd, Pt or Ir without moments, none an oxide, fluoride or chloride, HSE06 missed the measured gap by 0.3 eV on average, either way."}, "notes": ["If this gap lies between the filled and the empty d levels of Pd, excitations within that shell can absorb light far below it.", "Coordinates of k are in the reciprocal axes of the conventional cell."], "structure": {"cell": {"a": 5.381, "c": 14.883}, "sites": [["Li", "6c", 0, 0, 0.342], ["Li", "18f", 0.0161, 0.3158, 0.2162], ["Pd", "3a", 0, 0, 0], ["O", "18f", 0.0123, 0.3159, 0.0799]], "relaxed_in": "r²SCAN", "starting_structure": "a calculated one, made by putting other elements into a structure from the Materials Project or the Crystallography Open Database and relaxing it with the learned potential PET-OMat"}, "values": {"band_gap_eV": 3.52, "gap_type": "direct", "valence_top_at": "zone-boundary point k = (0, 0.5, 1)", "conduction_bottom_at": "zone-boundary point k = (0, 0.5, 1)", "least_direct_gap_eV": 3.52, "band_gap_with_spin_orbit_eV": 3.52}, "ground_state": {"method": "r²SCAN", "program": "dft", "energy_above_hull_meV_per_atom": 4, "band_gap_eV": 2.14, "magnetic_order": "none"}, "notes_on_the_results": {"notes": ["Spin–orbit coupling doesn't change the gap in r²SCAN on this structure, and so is taken not to change HSE06's."]}, "run_times": {"this_property": ["HSE06 single point with band energies (15 atoms, 98 k-points, bands at 2 k-points): 15 s on 16 vCPUs (AMD EPYC).", "r²SCAN+SOC single point with band energies (15 atoms, 98 k-points, with a search for the band edges over many further k-points): 8 s on 16 vCPUs (AMD EPYC).", "Together these used 6.1 vCPU-minutes.", "Of these, the runs added for a study of the band edges with spin–orbit coupling (methods run: r²SCAN+SOC) used 2.1 vCPU-minutes.", "A calculation may also rest on runs that weren't added for it."]}}